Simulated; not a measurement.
{"material": "amorphous SiO₂/largely crystalline HfO₂ with an oxide layer of 75% Th and 25% Al", "family": "dipole layers between amorphous silica and largely crystalline hafnia", "design": {"dopant": "Th", "codopant": "Al", "share": 25}, "added_cations_1e14_per_cm2": {"Al": 1.81, "Th": 5.44}, "method": "Learned potentials made this structure. NEP89 quenched the two films, and PET-MAD relaxed them, and then, with every mass set to 25 u, melted the middle of the stack at 5000 K, held it at 3200 K for 4.5 ps, cooled it to 1400 K in 9 ps and then to 100 K, and relaxed it. r²SCAN at 500 eV (PAW, Γ point, dipole correction) then relaxed it for up to 12 steps, towards 0.12 eV/Å. Atoms tagged 0 stayed where the potentials put them, and those tagged 2 moved as one body. The undoped stacks' and crystalline oxides' values were calculated beforehand in the DFT code, with the same PAW files. A threshold shift is the vacuum step of a blank, which is the same stack with a layer of HfO₂, less this stack's.", "check_against_measurements": "This method missed its check: for six elements, differences between mean shifts were 0.32 V off, where 0.25 was allowed and predicting no change gives 0.44. That supports a large change's direction, and not its size. The other quantities are unchecked. Measured with Al alone, in other stacks: +40 mV for each 10¹⁴/cm² (Suarez-Segovia et al., IEEE Electron Device Letters), and +0.12 V for 0.56 nm of its oxide (Zheng et al., IEEE Transactions on Electron Devices, 2022). No measured shift was compared for Th.", "limits": "There is no silicon channel, gate metal or fixed charge, and the layer was put at the interface by hand. The potentials have no explicit long-range electrostatics. PET-MAD's energies favour large dipoles more than r²SCAN's do, so it probably exaggerates differences between layers. The slab's free faces can set its gap. The melt's height is fixed by an assumed volume for each oxide, which the added thickness mostly repeats.", "note": "This is one small glass. Its step scatters from glass to glass by 0.6 to 1.2 V, depending on the layer, so only the mean of many is a prediction. A state's shares are as the DFT code divides it among the atoms, and another division would give other shares.", "zero_of_the_shifts": "The blank only adds HfO₂ to HfO₂, which should shift nothing, yet its vacuum step lies 0.26 ± 0.05 V from that of the stack with no layer, for an unknown cause. So the zero of these shifts is unsure by about that much, and those from the blank were mostly more negative than the measured ones. This layer's mean shift is negative from the blank and positive from the stack with no layer, so the calculation doesn't show which way it moves a threshold.", "threshold_shift_of_all_cells_V": {"mean": -0.252, "standard_error": 0.064, "cells": 127, "mean_from_the_stack_with_no_layer": 0.019}, "r2SCAN": {"vacuum_step_hafnia_less_silica_eV": -1.146, "slab_gap_eV": 3.904, "highest_filled_state_shares": {"Si": 0.0, "O": 0.94, "Hf": 0.05, "Th": 0.01, "Al": 0.0}, "lowest_empty_state_shares": {"Si": 0.0, "O": 0.39, "Hf": 0.61, "Th": 0.0, "Al": 0.0}, "threshold_shift_V": -0.247, "largest_force_left_eV_per_angstrom": 0.079, "dopants": {"Al": {"effective_coordination_number": 4.31, "oxygen_bond_angstrom": 1.822, "share_of_its_oxygens_on_Si": 0.78, "share_of_its_oxygens_on_Hf": 0.11}, "Th": {"effective_coordination_number": 5.93, "oxygen_bond_angstrom": 2.355, "share_of_its_oxygens_on_Si": 0.43, "share_of_its_oxygens_on_Hf": 0.5}}, "Si_O_Si_bridges": 39, "oxygens_on_one_Si": 17, "O_O_bonds": 0}, "structure_from_the_learned_potentials": {"cell_angstrom": [10.5, 10.5, 29.0], "elements": "Si O O O O O O O O O Si Si O Si O O O O O Si O O Si Si Si O O Si O O O O O Si Si Si Si O O O Si O Si O O Si O Si O O O O O O O Si Si O O Si O Si Si O O Si O O O O O Si Hf Hf O Hf Hf O O O Hf O Hf O O O O O O O O O O O Hf Hf O O O O O O O O O O O Hf O O O Hf O Hf Hf O Hf O O Hf O Hf Hf O O Hf O O Hf O O Hf Hf O Hf O O O Hf O Hf O O Hf Th O O Th Th O Al Th O O O Th O O O O Al O O O Th O O", "tags": "01001000000011111010000110011010001111010101011010101011001001100001111011121212221222222221112211222112122112121211121212221112211121211112122111111111111111111111111", "positions_angstrom": [[1.001, 0.464, 6.007], [0.739, 7.337, 12.18], [0.733, 9.462, 5.38], [10.414, 1.648, 5.665], [9.34, 8.5, 13.98], [9.079, 9.995, 8.344], [3.467, 5.588, 7.219], [7.79, 6.24, 5.019], [2.524, 7.428, 5.394], [0.857, 7.606, 7.332], [3.625, 1.691, 6.47], [9.263, 5.832, 5.602], [9.372, 1.387, 12.227], [5.036, 6.424, 12.898], [4.508, 0.381, 12.603], [7.686, 3.516, 12.187], [8.337, 1.223, 19.069], [1.061, 4.887, 7.568], [1.287, 2.737, 12.254], [0.24, 6.236, 7.962], [2.949, 3.075, 6.957], [9.174, 3.035, 7.698], [0.988, 7.881, 5.729], [6.826, 3.815, 13.561], [3.86, 0.433, 11.09], [4.939, 6.402, 5.071], [7.831, 2.153, 5.641], [1.342, 3.012, 13.865], [10.422, 6.36, 9.534], [4.55, 7.909, 7.151], [4.565, 1.629, 10.125], [6.599, 3.22, 7.698], [0.977, 0.293, 7.613], [2.572, 4.368, 7.831], [8.084, 2.104, 11.489], [10.374, 0.296, 8.735], [9.139, 5.608, 10.367], [7.432, 9.029, 10.194], [10.41, 6.859, 5.009], [6.027, 5.208, 13.385], [3.802, 6.824, 6.186], [8.145, 4.817, 9.339], [9.294, 2.764, 6.075], [8.088, 2.291, 9.868], [5.089, 1.95, 5.803], [6.818, 7.578, 10.688], [2.6, 4.378, 9.455], [7.906, 3.385, 8.676], [6.697, 0.203, 14.187], [3.947, 0.714, 7.704], [6.864, 1.07, 11.761], [9.305, 6.053, 7.226], [0.107, 0.881, 10.107], [6.349, 5.993, 7.181], [10.024, 4.719, 11.342], [5.91, 1.059, 13.082], [7.565, 9.588, 8.675], [6.233, 4.165, 5.244], [1.308, 7.856, 14.643], [6.339, 5.727, 5.574], [6.504, 0.295, 8.449], [4.943, 0.501, 8.976], [0.36, 8.382, 13.328], [2.498, 0.951, 5.559], [7.126, 8.416, 7.656], [6.422, 2.822, 6.112], [9.533, 4.225, 5.349], [8.162, 6.718, 10.981], [5.855, 7.076, 9.467], [2.307, 0.414, 11.282], [4.426, 9.79, 9.98], [5.906, 7.376, 7.886], [1.669, 3.054, 19.814], [9.058, 2.877, 19.856], [8.964, 9.184, 18.311], [8.823, 7.062, 23.562], [5.331, 8.002, 19.903], [1.819, 8.316, 21.978], [8.687, 6.58, 18.29], [1.822, 0.341, 22.173], [3.572, 9.728, 22.462], [5.321, 8.316, 21.98], [7.044, 5.364, 18.762], [0.075, 5.912, 23.986], [3.571, 3.105, 23.933], [8.822, 5.589, 22.176], [0.072, 8.352, 23.935], [5.32, 3.065, 21.976], [7.068, 3.104, 23.932], [7.071, 8.354, 23.937], [3.573, 0.665, 23.986], [1.912, 9.382, 18.363], [3.27, 1.766, 19.57], [5.3, 9.188, 18.286], [3.572, 4.477, 22.461], [0.072, 9.727, 22.464], [5.725, 2.588, 13.62], [3.602, 4.203, 20.298], [0.072, 3.104, 23.931], [7.071, 0.665, 23.991], [1.822, 3.067, 21.977], [5.564, 1.213, 18.647], [1.907, 4.665, 18.389], [3.572, 5.914, 23.989], [3.334, 6.146, 16.531], [8.821, 8.316, 21.98], [5.324, 0.34, 22.172], [1.596, 6.07, 15.569], [0.046, 9.358, 20.365], [5.321, 5.591, 22.173], [0.247, 1.651, 20.28], [7.071, 9.727, 22.466], [3.665, 9.485, 20.297], [1.823, 7.061, 23.56], [5.105, 2.803, 19.836], [10.293, 4.811, 16.151], [7.088, 10.34, 18.337], [8.821, 0.34, 22.177], [5.307, 4.132, 18.325], [5.322, 1.812, 23.56], [7.052, 9.376, 20.2], [8.822, 1.812, 23.561], [5.321, 7.062, 23.562], [7.07, 5.915, 23.986], [8.559, 4.121, 18.25], [3.617, 0.071, 18.36], [7.022, 3.912, 20.288], [0.072, 0.664, 23.987], [1.823, 1.814, 23.56], [7.067, 6.782, 20.221], [0.617, 6.877, 17.117], [1.742, 8.188, 19.913], [7.07, 4.478, 22.461], [0.01, 4.356, 20.345], [0.073, 4.477, 22.461], [0.176, 2.931, 18.28], [0.653, 10.068, 13.151], [2.158, 1.062, 17.201], [8.955, 7.948, 19.906], [1.824, 5.592, 22.17], [10.404, 5.215, 18.24], [3.568, 8.355, 23.932], [8.821, 3.066, 21.978], [3.731, 5.46, 18.419], [2.206, 0.008, 15.2], [7.24, 6.805, 15.965], [10.435, 2.54, 14.551], [0.028, 0.556, 18.123], [5.416, 7.975, 16.089], [3.724, 5.858, 12.126], [0.726, 1.029, 11.791], [1.72, 5.228, 11.445], [7.342, 9.525, 16.456], [8.936, 1.706, 16.385], [0.004, 10.032, 15.982], [9.102, 7.854, 16.267], [3.953, 9.862, 16.308], [0.226, 6.867, 19.736], [2.465, 2.027, 14.48], [7.841, 3.728, 14.812], [9.307, 3.356, 15.725], [1.636, 4.635, 14.014], [3.453, 6.959, 19.729], [5.917, 7.492, 12.004], [8.893, 0.458, 14.525], [4.603, 7.295, 14.192], [5.497, 6.667, 18.197]]}, "structure_after_r2SCAN": {"cell_angstrom": [10.5, 10.5, 29.0], "elements": "Si O O O O O O O O O Si Si O Si O O O O O Si O O Si Si Si O O Si O O O O O Si Si Si Si O O O Si O Si O O Si O Si O O O O O O O Si Si O O Si O Si Si O O Si O O O O O Si Hf Hf O Hf Hf O O O Hf O Hf O O O O O O O O O O O Hf Hf O O O O O O O O O O O Hf O O O Hf O Hf Hf O Hf O O Hf O Hf Hf O O Hf O O Hf O O Hf Hf O Hf O O O Hf O Hf O O Hf Th O O Th Th O Al Th O O O Th O O O O Al O O O Th O O", "tags": "01001000000011111010000110011010001111010101011010101011001001100001111011121212221222222221112211222112122112121211121212221112211121211112122111111111111111111111111", "positions_angstrom": [[1.001, 0.464, 6.007], [0.797, 7.353, 12.095], [0.733, 9.462, 5.38], [10.414, 1.648, 5.665], [9.384, 8.464, 13.9], [9.079, 9.995, 8.344], [3.467, 5.588, 7.219], [7.79, 6.24, 5.019], [2.524, 7.428, 5.394], [0.857, 7.606, 7.332], [3.625, 1.691, 6.47], [9.263, 5.832, 5.602], [9.419, 1.428, 12.193], [5.048, 6.442, 12.86], [4.554, 0.418, 12.614], [7.704, 3.552, 12.153], [8.445, 1.107, 18.964], [1.061, 4.887, 7.568], [1.335, 2.745, 12.208], [0.24, 6.236, 7.962], [2.949, 3.075, 6.957], [9.174, 3.035, 7.698], [0.988, 7.881, 5.729], [6.868, 3.862, 13.537], [3.907, 0.455, 11.101], [4.939, 6.402, 5.071], [7.831, 2.153, 5.641], [1.409, 3.007, 13.818], [10.416, 6.366, 9.525], [4.55, 7.909, 7.151], [4.602, 1.642, 10.123], [6.599, 3.22, 7.698], [0.977, 0.293, 7.613], [2.572, 4.368, 7.831], [8.118, 2.135, 11.481], [10.387, 0.264, 8.739], [9.154, 5.604, 10.373], [7.452, 9.033, 10.193], [10.41, 6.859, 5.009], [6.066, 5.256, 13.37], [3.802, 6.824, 6.186], [8.158, 4.814, 9.343], [9.294, 2.764, 6.075], [8.097, 2.286, 9.859], [5.089, 1.95, 5.803], [6.837, 7.585, 10.686], [2.627, 4.349, 9.441], [7.906, 3.385, 8.676], [6.723, 0.261, 14.216], [3.947, 0.714, 7.704], [6.911, 1.098, 11.788], [9.305, 6.053, 7.226], [0.151, 0.849, 10.1], [6.349, 5.993, 7.181], [10.047, 4.727, 11.345], [5.95, 1.108, 13.102], [7.565, 9.588, 8.675], [6.233, 4.165, 5.244], [1.332, 7.819, 14.575], [6.339, 5.727, 5.574], [6.504, 0.295, 8.449], [4.948, 0.506, 8.974], [0.405, 8.368, 13.256], [2.498, 0.951, 5.559], [7.126, 8.416, 7.656], [6.422, 2.822, 6.112], [9.533, 4.225, 5.349], [8.174, 6.718, 10.979], [5.868, 7.082, 9.469], [2.356, 0.432, 11.292], [4.448, 9.801, 9.993], [5.906, 7.376, 7.886], [1.771, 2.944, 19.726], [9.152, 2.76, 19.757], [9.076, 9.076, 18.212], [8.923, 6.91, 23.475], [5.416, 7.879, 19.818], [1.92, 8.164, 21.891], [8.783, 6.482, 18.211], [1.923, 0.189, 22.085], [3.672, 9.576, 22.374], [5.422, 8.164, 21.893], [7.141, 5.261, 18.673], [0.175, 5.76, 23.898], [3.672, 2.953, 23.846], [8.922, 5.437, 22.089], [0.172, 8.2, 23.847], [5.421, 2.913, 21.889], [7.168, 2.952, 23.845], [7.172, 8.202, 23.85], [3.674, 0.513, 23.899], [2.013, 9.293, 18.312], [3.373, 1.662, 19.466], [5.4, 9.073, 18.208], [3.672, 4.325, 22.374], [0.172, 9.574, 22.377], [5.756, 2.644, 13.608], [3.7, 4.083, 20.215], [0.173, 2.951, 23.844], [7.171, 0.512, 23.904], [1.923, 2.914, 21.889], [5.666, 1.085, 18.595], [2.002, 4.55, 18.298], [3.673, 5.762, 23.902], [3.423, 6.089, 16.474], [8.921, 8.164, 21.893], [5.424, 0.188, 22.085], [1.694, 6.049, 15.504], [0.141, 9.225, 20.287], [5.421, 5.439, 22.086], [0.356, 1.531, 20.177], [7.172, 9.575, 22.379], [3.774, 9.352, 20.22], [1.924, 6.909, 23.473], [5.206, 2.69, 19.744], [10.371, 4.774, 16.079], [7.188, 10.227, 18.253], [8.921, 0.188, 22.09], [5.402, 4.009, 18.238], [5.423, 1.66, 23.473], [7.164, 9.248, 20.112], [8.922, 1.66, 23.474], [5.422, 6.91, 23.475], [7.171, 5.763, 23.899], [8.665, 4.022, 18.163], [3.721, -0.035, 18.272], [7.126, 3.787, 20.199], [0.173, 0.512, 23.9], [1.923, 1.661, 23.472], [7.16, 6.651, 20.146], [0.712, 6.82, 17.054], [1.84, 8.061, 19.829], [7.171, 4.325, 22.374], [0.11, 4.231, 20.266], [0.173, 4.325, 22.374], [0.268, 2.815, 18.189], [0.686, 10.051, 13.088], [2.267, 0.962, 17.11], [9.054, 7.837, 19.813], [1.925, 5.439, 22.083], [10.509, 5.118, 18.159], [3.668, 8.203, 23.844], [8.921, 2.914, 21.891], [3.826, 5.336, 18.33], [2.316, -0.026, 15.096], [7.313, 6.706, 15.903], [10.503, 2.537, 14.491], [0.149, 0.438, 18.05], [5.484, 7.873, 16.036], [3.787, 5.853, 12.042], [0.767, 1.046, 11.766], [1.761, 5.216, 11.409], [7.406, 9.392, 16.378], [8.97, 1.656, 16.275], [0.11, 10.009, 15.906], [9.173, 7.751, 16.186], [4.041, 9.75, 16.234], [0.327, 6.745, 19.655], [2.54, 2.028, 14.414], [7.906, 3.769, 14.764], [9.362, 3.323, 15.662], [1.717, 4.623, 13.969], [3.535, 6.833, 19.639], [5.94, 7.533, 12.004], [8.948, 0.422, 14.45], [4.538, 7.298, 14.136], [5.58, 6.551, 18.133]]}, "run_times": ["melt and quench of 2 cells with the learned potential PET-MAD, 64 runs (167 atoms): 3,600 to 5,682 s each on 4 vCPUs (AMD EPYC).", "r²SCAN relaxation, 127 runs (167 atoms): 162 to 1,112 s each on 16 vCPUs (AMD EPYC, Intel Xeon).", "HSE06 single point, 4 runs (167 atoms): 688 to 862 s each on 16 vCPUs (AMD EPYC, Intel Xeon)."]}